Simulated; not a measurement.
{"formula": "BaPt3GaSi", "space_group": "Cmcm", "property": "Bader charges", "method": {"name": "r²SCAN, with Bader's analysis of the density", "program": "our DFT code", "known_error": "In our tests on over 100 crystals, our DFT code's and VASP's mean charges of an element differed by 0.01 e in the median, and by about 0.3 e at most, in perchlorates, where our DFT code's match a calculation with all the electrons."}, "notes": ["Sites are numbered by element in the order of the structure's list, and are given only where an element's atoms differ by 0.05 e or more.", "A Bader charge is not an oxidation state: in a salt it's usually smaller, and in an alloy it also counts how the atoms share the space.", "Our own script averages the atoms' charges, and gives any maximum of the density on a bond between two like atoms of a non-metal or metalloid to those atoms.", "Electrons between the atoms, as in an electride, count as an atom's unless the density has a maximum there.", "The values leave out spin–orbit coupling."], "structure": {"cell": {"a": 5.818, "b": 14.162, "c": 6.445}, "sites": [["Ba", "4c", 0, 0.2503, 0.25], ["Pt", "4c", 0, 0.7347, 0.25], ["Pt", "8e", 0.2523, 0, 0], ["Ga", "4c", 0, 0.9092, 0.25], ["Si", "4c", 0, 0.5707, 0.25]], "relaxed_in": "r²SCAN", "starting_structure": "a calculated one from the Alexandria database"}, "values": {"mean_charges_e": {"Ba": 1.37, "Pt": -1.19, "Ga": 0.59, "Si": 1.62}, "charges_of_unlike_sites_e": {"Pt1": -1.39, "Pt2": -1.09}, "mean_basin_volumes_Å3": {"Ba": 25.9, "Pt": 27.3, "Ga": 15.2, "Si": 9.8}}, "ground_state": {"method": "r²SCAN", "program": "our DFT code", "energy_above_hull_meV_per_atom": 77, "magnetic_order": "none"}, "run_times": {"this_property": ["Our DFT code, r²SCAN single point with Bader charges (12 atoms, 320 k-points): 61 s on 4 vCPUs (AMD EPYC)."]}}